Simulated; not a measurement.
{"formula": "AgCuGa2Se4", "space_group": "I-4", "property": "point defect", "of": {"defect": "N on Se's site"}, "method": {"name": "HSE06 supercell at one k-point, with the atoms held where r²SCAN left them after a search in PBEsol, and corrected for its size", "program": "VASP 6.6.1, with our DFT code for the band gap and the permittivities, and pydefect 0.10.1 for the correction"}, "notes": ["Charges from +1 to −1 were calculated, in a supercell of 48 atoms whose images lie 10.7 Å apart. There, at one mean-value k-point, away from Γ, VASP relaxed ten defect structures with PBEsol, and then, with r²SCAN, the best at each charge that the defect held. A relaxation stops, often at its first step in the second functional, once it is predicted to gain under 4 meV more in the first or 8 meV in the second, and that gain is counted. One that runs out of steps may have up to 50 meV left. The size correction (after Kumagai and Oba) uses a static permittivity of 11.4 to 11.9 by axis.", "Only the nearest neighbours are listed, so longer bonds may be left out.", "The remaining notes are on the crystal's structure and ground state.", "r²SCAN puts Cu's and Ag's filled d levels too high, so such a compound's gap is typically 0.6 to 1.1 eV too narrow, and can close."], "values": {"host_band_gap_eV": 1.31, "stable_charges": [0, -1], "transition_levels": [{"charges": "0/-1", "above_valence_band_eV": 0.15, "below_conduction_band_eV": 1.16}]}, "structure": {"cell": {"a": 5.785, "c": 11.144}, "sites": [["Ag", "2a", 0, 0, 0], ["Cu", "2c", 0, 0.5, 0.25], ["Ga", "2b", 0, 0, 0.5], ["Ga", "2d", 0, 0.5, 0.75], ["Se", "8g", 0.2352, 0.2361, 0.3682]], "relaxed_in": "r²SCAN", "starting_structure": "a calculated one from the Materials Project"}, "ground_state": {"method": "r²SCAN", "program": "our DFT code", "energy_above_hull_meV_per_atom": 11, "magnetic_order": "none"}, "notes_on_the_results": {"notes": ["VASP then ran HSE06 on two of the defect's structures and on the perfect cell, with the atoms held. Those are the states that were stable in r²SCAN or might become so, and the hybrid hasn't tested any other charge. The valence-band top is the perfect cell's highest level, moved by r²SCAN's step from its k-point to the true top, and the gap of 1.3 eV is HSE06's by our DFT code.", "As the Fermi level rises through the gap, the defect's charge goes from 0 to −1. (0/−1) lies 0.15 eV above the valence-band top and 1.16 eV below the conduction-band bottom. No positive state was found to be stable in the gap.", "Counting from the valence-band top, the study from r²SCAN's energies, in the same gap, has (0/−1) shallow, about 0.05 eV from the valence-band top by a hydrogen-like model.", "At a charge of −1, it has 2 Ga at 1.90 Å, 1 Cu at 1.96 Å and 1 Ag at 2.25 Å, where Se had 2 Ga at 2.43 Å, 1 Cu at 2.43 Å and 1 Ag at 2.61 Å, and lies 0.3 Å off the site. At a charge of 0, with one unpaired electron and 56% of the atoms' spin on one Cu and one N, it has 2 Ga at 1.91 Å, 1 Cu at 1.96 Å and 1 Ag at 2.25 Å, where Se had 2 Ga at 2.43 Å, 1 Cu at 2.43 Å and 1 Ag at 2.61 Å, and lies 0.3 Å off the site."], "on_the_method": {"known_error": "Only two deep acceptors' levels were checked, which were 0.06 and 0.13 eV deeper than measured."}}, "run_times": {"this_property": ["Our DFT code, r²SCAN single point (8 atoms, 4×4×4 k-mesh): 13 s on 4 vCPUs (Intel Xeon).", "Our DFT code, HSE06 single point with band energies (8 atoms, 75 k-points, bands at 1 k-point): 63 s on 16 vCPUs (Intel Xeon).", "Our DFT code, r²SCAN single point with band energies (8 atoms, 5×5×5 k-mesh, bands at 4 k-points): 13 s on 4 vCPUs (Intel Xeon).", "Our DFT code, r²SCAN DFPT Γ-point phonons, permittivity and Born charges with their ground state (8 atoms, 200 k-points, further k-points of its own for the field's response): 2.5 min on 16 vCPUs (AMD EPYC).", "pydefect, finite-size charge corrections, 11 runs: 1 to 3 s each on 4 vCPUs, summing to 23 s.", "Its runs, timed or not, include those on the perfect crystal, and the semilocal search for the defect's structures."]}}